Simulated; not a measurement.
{"formula": "LiSr2NH2", "space_group": "Pnma", "property": "band gap", "method": {"name": "HSE06, without phonons or spin–orbit coupling, but for the values that name the coupling", "program": "dft", "known_error": "In our tests on 150 semiconductors to which it gave 1 to 4 eV, HSE06 missed the measured gap by 0.3 eV on average, and was up to about 1 eV too narrow in ionic ones."}, "notes": ["Coordinates of k are in the reciprocal axes of the conventional cell."], "structure": {"cell": {"a": 7.23, "b": 3.797, "c": 14.646}, "sites": [["Li", "4c", 0.1199, 0.25, 0.2264], ["Sr", "4c", 0.1181, 0.25, 0.916], ["Sr", "4c", 0.1403, 0.25, 0.6043], ["N", "4c", 0.1278, 0.25, 0.0951], ["H", "4c", 0.1149, 0.25, 0.4308], ["H", "4c", 0.3575, 0.25, 0.7722]], "relaxed_in": "r²SCAN", "starting_structure": "a calculated one from the Materials Project"}, "values": {"band_gap_eV": 2.37, "gap_type": "indirect", "valence_top_at": "zone-boundary point k = (0, 0.5, 0.5)", "conduction_bottom_at": "Γ", "least_direct_gap_eV": 2.47, "least_direct_gap_at": "Γ", "band_gap_with_spin_orbit_eV": 2.37}, "ground_state": {"method": "r²SCAN", "program": "dft", "energy_above_hull_meV_per_atom": 46, "band_gap_eV": 1.8, "magnetic_order": "none"}, "notes_on_the_results": {"notes": ["Spin–orbit coupling doesn't change the gap in r²SCAN on this structure, and so is taken not to change HSE06's."]}, "run_times": {"this_property": ["HSE06 single point with band energies (24 atoms, 24 k-points, bands at 7 k-points): 32 s on 16 vCPUs (AMD EPYC).", "r²SCAN+SOC single point with band energies (24 atoms, 24 k-points, with a search for the band edges over many further k-points): 31 s on 16 vCPUs (AMD EPYC).", "Together these used 17 vCPU-minutes.", "Of these, the runs added for a study of the band edges with spin–orbit coupling (methods run: r²SCAN+SOC) used 8.3 vCPU-minutes.", "A calculation may also rest on runs that weren't added for it."]}}